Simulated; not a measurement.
{"formula": "Sr2PtSn", "space_group": "P2_1/m", "property": "Mössbauer parameters", "of": {"nucleus": "119Sn"}, "method": {"name": "r²SCAN", "program": "dft", "known_error": "In our tests its isomer shifts missed 27 measured ones by 0.12 mm/s on average, and its splittings were typically a quarter off, and too large for tin(II)."}, "notes": ["The parameters are for atoms at rest. Velocities are for the γ ray of 23.87 keV. The splitting has the sign of eQVzz, for the excited level's tabulated quadrupole moment Q of −132 mb (Stone, IAEA, INDC(NDS)-0833, 2021).", "The isomer shift is against CaSnO₃ or SnO₂, from the density at the nucleus by a straight line that is fitted to the measured shifts of 27 sites. How well it ranks similar crystals hasn't been tested.", "Spin–orbit coupling is left out, which can move the gradients at and beside Pt and Sn. In our tests it moved some heavy elements' by next to nothing, and Bi's in Bi₂Se₃ by over half."], "values": {"sites": {"Sn": {"isomer_shift_mm_per_s": 1.8, "quadrupole_splitting_mm_per_s": -0.53, "Vzz_1e21_V_per_m2": 6.29, "asymmetry": 0.2, "Vzz_axis": "at 66° to its shortest bond (to Pt)"}}}, "structure": {"cell": {"a": 5.884, "b": 4.883, "c": 8.98, "beta": 101.73}, "sites": [["Sr", "2e", 0.2093, 0.25, 0.4412], ["Sr", "2e", 0.7262, 0.25, 0.9149], ["Pt", "2e", 0.1725, 0.25, 0.7764], ["Sn", "2e", 0.6673, 0.25, 0.2692]], "relaxed_in": "r²SCAN", "starting_structure": "a calculated one from the Alexandria database"}, "ground_state": {"method": "r²SCAN", "program": "dft", "energy_above_hull_meV_per_atom": 72, "magnetic_order": "none"}, "notes_on_the_results": {"notes": ["By Löwdin's projections, Sn's valence shell holds 1.32 s and 3.20 p electrons, of which the p orbital along the axis of Vzz holds 1.05 electrons, and the two across it 1.07 each on average. These counts move charge from anions to cations, so they compare only between sites with like neighbours, and to about 0.03 electron. In our tests an imbalance of under 0.2 electron followed the gradient poorly. In a few test crystals an s electron was worth about +3.6 mm/s of shift, and a p electron −0.4."]}, "run_times": {"this_property": ["r²SCAN single point with electric field gradients, 2 runs (8 atoms): 19 s (770 k-points) and 29 s (1,638 k-points) on 16 vCPUs (AMD EPYC).", "r²SCAN single point (8 atoms, 350 k-points): 16 s on 16 vCPUs (AMD EPYC).", "Together these used 17 vCPU-minutes."]}}